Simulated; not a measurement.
{"formula": "MgAl2O4", "space_group": "R3m", "property": "orbital make-up of the electronic states", "method": {"name": "r²SCAN, with Löwdin's projections of the states", "program": "our DFT code", "known_error": "In our tests on 61 crystals, our DFT code and VASP agreed within 0.05 eV on a centre and 1 point on a share nine times in ten, but another choice of orbitals often changes a share by 10 to 60% of itself, and typically moves a centre by 0.1 eV, or by 0.3 for an early metal's d and 0.7 for a metal's p."}, "notes": ["Our DFT code projects the states on free atoms' orbitals, made orthogonal by Löwdin's method, and our own script averages over energy, so counts and shares are approximate.", "A shell's centre is the mean energy of the middle 80% of its filled states, over all its element's atoms, and its marks are the means around their 10% and 90% points. Its count includes its share of the bonds, so a formally empty shell has one too.", "What a shell has below the lowest energy that is counted, as in the 2s bands of N, O and F, is left out, so its count can be short.", "Energies are from the valence-band top, and states are counted down to −12 eV. A shell may have gaps between its marks, so its centre is a mean and needn't be a level. Weight in a distant band can pull a mark far out, and the centre too.", "The shares of the highest filled and the lowest empty state are means over any states that are degenerate with them. Those within 0.3 eV can differ, since a flatter band nearby can outweigh that state.", "The remaining notes are on the crystal's structure and ground state.", "The gap in r²SCAN is typically 20 to 30% too narrow, by our tests."], "caution": "Some of these results are doubtful; see the notes after them.", "structure": {"cell": {"a": 5.689, "c": 14.059}, "sites": [["Mg", "3a", 0, 0, 0], ["Mg", "3a", 0, 0, 0.3768], ["Al", "3a", 0, 0, 0.6187], ["Al", "9b", 0.1711, 0.8289, 0.8309], ["O", "3a", 0, 0, 0.2385], ["O", "3a", 0, 0, 0.7529], ["O", "9b", 0.1531, 0.8469, 0.0927], ["O", "9b", 0.1731, 0.8269, 0.5744]], "relaxed_in": "r²SCAN", "starting_structure": "a calculated one from the Materials Project"}, "values": {"filled_shells": {"Al 3p": {"electrons_per_atom": 0.7, "centre_eV": -3.58, "lower_mark_eV": -5.3, "upper_mark_eV": -1.7}, "O 2p": {"electrons_per_atom": 5.3, "centre_eV": -2.34, "lower_mark_eV": -4.9, "upper_mark_eV": -0.5}}, "shares_within_0.3_eV_of_the_valence_band_top_percent": {"O 2p": 98, "the rest": 2}, "shares_within_0.3_eV_of_the_conduction_band_bottom_percent": {"Al 3p": 6, "O 2p": 3, "the rest": 91}, "shares_of_the_highest_filled_state_percent": {"O 2p": 98, "the rest": 1}, "shares_of_the_lowest_empty_state_percent": {"Al 3p": 4, "O 2p": 1, "the rest": 95}}, "ground_state": {"method": "r²SCAN", "program": "our DFT code", "energy_above_hull_meV_per_atom": 48, "magnetic_order": "none"}, "notes_on_the_results": {"notes": ["The rest of the states lies in shells that aren't named, such as most elements' outer s, or in no orbital, as between the atoms. At the conduction-band bottom it is so large that the named shells are a poor description. Most metals' empty p shells aren't projected on, so their neighbours' counts and shares take in part of that weight.", "The remaining notes are on the crystal's structure and ground state.", "The crystal lies 48 meV per atom above another structure of this formula, a measured one (COD 9005807) in space group Fd-3m."]}, "run_times": {"this_property": ["Our DFT code, r²SCAN single point with density of states (14 atoms, 6×6×6 k-mesh, 12×12×12 k-mesh for the density of states): 19 s on 16 vCPUs (AMD EPYC)."]}}